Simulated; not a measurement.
{"formula": "Sr2Cu3Ga", "space_group": "Fmmm", "property": "optical response and colour of a metal", "method": {"name": "r²SCAN", "program": "dft", "known_error": "In our tests on 21 metals, its reflectance near 633 nm missed the measured one by 4 percentage points in the median, but by 19 to 28 in copper, TiN and AuAl₂, and in an earlier test by 38 in VN."}, "notes": ["The spectrum is that of independent particles, without local fields or spin–orbit coupling. The free electrons' damping isn't calculated, but taken as 0.1 eV. The transitions between bands are smeared by 0.1 eV, and their lifetimes, which would smooth peaks and dips, are left out.", "A reflectance is a flat surface's at normal incidence, and the colour is that of its mirror reflection in daylight. They and ε are means over polarisations. The film is free-standing and has that mean ε, and the sunlight is AM1.5G. The sphere is far smaller than the wavelength, and a value for a range is a mean over photon energy.", "r²SCAN puts the filled d bands of Cu too high, so any transitions from them begin too low, in a true metal by some tenths of an eV.", "The lowest plasmon is taken as the first energy at which ε₁ rises through zero with an ε₂ under 2, or under 5 if that zero is sharp. The strongest peak of energy loss can lie far higher."], "values": {"unscreened_plasma_energy_of_free_electrons_eV": 3.93, "least_unscreened_plasma_energy_over_polarisations_eV": 2.13, "polarisation_of_plasmon_and_onset": "along c", "lowest_plasmon_eV": 6.36, "interband_onset_eV": null, "reflectance_percent": {"450 nm": 55, "550 nm": 63, "633 nm": 65, "650 nm": 66}, "permittivity_at_633_nm": {"ε1": -11, "ε2": 8.3}, "interband_ε2": {"0.5 eV": 90, "0.75 eV": 43, "1 eV": 25, "1.25 eV": 22, "1.5 eV": 23, "2 eV": 7.8, "3 eV": 5.6, "5 eV": 2.7}, "plasmonic_quality_−ε1/ε2_at_633_nm": 1.4, "colour_CIELAB": {"L*": 83, "a*": 0, "b*": 8, "C*": 8}, "sunlight_absorbed_by_an_opaque_piece_percent": 33, "daylight_through_a_10_nm_film_percent": 45, "width_of_hyperbolic_range_eV": 0.0, "absorption_of_a_small_sphere_in_water_um2_per_um3": {"400 to 700 nm": 29, "700 to 1350 nm": 6.4}, "mean_interband_ε2_from_800_to_2500_nm": 35}, "structure": {"cell": {"a": 8.932, "b": 8.432, "c": 14.768}, "sites": [["Sr", "8f", 0.25, 0.25, 0.25], ["Sr", "8g", 0.2436, 0, 0], ["Cu", "8i", 0, 0, 0.1669], ["Cu", "16m", 0, 0.2505, 0.4174], ["Ga", "8i", 0, 0, 0.3349]], "relaxed_in": "r²SCAN", "starting_structure": "a guess, made by putting other elements into a known structure and scaling its cell"}, "ground_state": {"method": "r²SCAN", "program": "dft", "energy_above_hull_meV_per_atom": 67, "magnetic_order": "none"}, "notes_on_the_results": {"notes": ["The free electrons' plasma energy is 3.93 eV (2.1 along a, 4.5 along b and 4.7 along c). The plasmon is given for light polarised along c, where the crystal conducts best. With the transitions between bands, the lowest plasmon lies at 6.36 eV, where that polarisation's ε₁ rises through zero and ε₂, with the free electrons' part, is 1.7. By axis, the lowest plasmons are: none under 8 eV (a zero at 0.24 eV is too damped) along a, 6.07 eV along b and 6.36 eV along c.", "For light polarised along c, the ε₂ of the transitions between bands is already over 1 at 0.3 eV, the lowest energy that is looked at, so no onset is given. A clear window, in which it stays under 1 just above the plasmon, is looked for only where the plasmon lies under 5 eV.", "At 633 nm, by axis, ε is −0.04 + 6.3i along a, −17 + 9.6i along b and −17 + 9.0i along c. Depending on the polarisation, it reflects 35% along a, 81% along b and 81% along c, a contrast of 46 points.", "Between 0.5 and 5 eV, a small sphere of it in water absorbs with its most prominent peak at 4.34 eV, where its cross-section for each volume is 144 μm² per μm³ and ε is −3.1 + 2.2i for the polarisation that absorbs most. The sphere's plasmon needs ε₁ near −3.5 and a small ε₂.", "From 3.52 eV to 5.38 eV, ε₁ is negative for one polarisation and positive for another, and that is the widest of several such stretches. But to count as hyperbolic it has to be larger in size than ε₂ in both, and no such range is 0.05 eV wide. Within that stretch it comes nearest at 5.20 eV, where ε is 1.4 + 4.8i along a, −1.2 + 1.8i along b and −1.1 + 1.9i along c."]}, "run_times": {"this_property": ["r²SCAN single point with independent-particle optics (12 atoms, 200 k-points, 100-point k-mesh for the optics, 190 bands, k·p interpolation between the k-points): 2.8 min on 4 vCPUs (AMD EPYC)."]}}